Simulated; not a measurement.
{"material": "amorphous Si₀.₉Ge₀.₁O₂ on 4H-SiC", "family": "amorphous insulators on GaN and silicon carbide", "design": {"channel": "4H-SiC", "host": "Si", "guest": "Ge", "share": 0.1, "nitrogen": 0}, "what": "one periodic stack of amorphous Si₀.₉Ge₀.₁O₂ and 4H-SiC(0001), with two interfaces", "formula": "C120Ge4H24O84Si152", "method": "Quenched from the melt with the learned potential PET-MAD, and partly relaxed in r²SCAN with the channel's inner planes held. The barriers use this stack's line-up, HSE06 edges for the channel, and dielectric-dependent PBE0 edges for the vibrating glass. The channel is two mirrored halves, whose backs are capped with hydrogen and face each other across a gap.", "check_against_measurements": {"summary": "Barriers for holes were compared with 18 photoemission values from three groups, mostly of simple oxides on GaN. A change of insulator within one group's values was 0.63 eV off, against 1.03 eV for predicting no change, but among the metal oxides alone it was hardly better than predicting no change. Barriers for electrons failed the same check (1.6 eV off, no better than no change), and oxynitrides, the interface's own dipole and the other properties are unchecked.", "properties": {"barrier for holes": {"bar": "missed, with an error in a change of 0.63 eV, where 0.5 was allowed and predicting no change gives 1.03", "least_change_taken_as_resolved": "0.65 eV"}}, "failed": {"barrier for electrons": "an error in a change of 1.63 eV, against a bar of 0.50 and 1.60 for predicting no change"}}, "known_limit": "Against 12 measured cases on GaN and SiC, ten of this method's conduction edges were within about 0.8 eV, as often high as low. MgO's was about 3 eV too low, and that of an oxide of Al and Ti 1.5 eV too high. So a change in the barrier for electrons between insulators was no better than predicting none.", "caveats": ["By our own rule, a cell is partly crystallised if its cations' strongest Bragg peak is over half a perfect crystal's. Glassy ones have 0.15 to 0.4 of it, and some lie between.", "The hybrid's gaps of these glasses can miss those of real films by about 2 eV either way. Silica's is 9.9 eV against a measured 8.9 (Afanas'ev and Stesmans, 2000), and MgO's barriers on GaN are 2.3 eV for holes and 0.1 for electrons, against a measured 1.2 and 2.8 (Supardan and colleagues, 2019)."], "against_photoemission": "This very pair wasn't compared. In the check's SiO₂ on 4H-SiC, the insulator's conduction edge over the channel's valence edge is 0.13 eV above one group's measured value, and the barrier for holes is 0.88 eV above one group's measured value. This design may miss by another amount.", "quench_ps": 13.8, "partly_crystallised": false, "strongest_bragg_peak_of_the_cations": 0.268, "barriers_ev": {"electrons": 2.456, "holes": 3.646}, "r2scan_gap_at_one_k_point_ev": 3.126, "largest_force_left_ev_angstrom": 0.057, "structure_from_learned_potential": {"lattice_angstrom": [[9.228, 5.328, 0.0], [-9.228, 5.328, 0.0], [0.0, 0.0, 46.577]], "sites_fractional": [["Si", 0.0004, 0.5017, 0.5858], ["Si", 0.1771, 0.8412, 0.5906], ["Si", 0.9995, 0.0036, 0.5878], ["Si", 0.1672, 0.3368, 0.5845], ["Si", 0.3294, 0.663, 0.5876], ["Si", 0.3268, 0.1695, 0.5905], ["Si", 0.503, 0.5013, 0.5879], ["Si", 0.6638, 0.8256, 0.5906], ["Si", 0.5015, 0.0014, 0.5886], ["Si", 0.6709, 0.3376, 0.589], ["Si", 0.8375, 0.6658, 0.5877], ["Si", 0.8375, 0.1694, 0.5891], ["C", 0.1678, 0.6714, 0.5748], ["C", 0.3366, 0.0067, 0.5757], ["C", 0.1659, 0.1674, 0.5735], ["C", 0.3368, 0.5017, 0.5739], ["C", 0.5001, 0.832, 0.576], ["C", 0.4991, 0.3317, 0.5766], ["C", 0.6703, 0.6669, 0.5748], ["C", 0.8286, 0.9972, 0.5759], ["C", 0.6696, 0.1687, 0.5765], ["C", 0.8332, 0.5004, 0.573], ["C", 0.0054, 0.8369, 0.5769], ["C", 0.9986, 0.3343, 0.5731], ["Si", 0.167, 0.6683, 0.5342], ["Si", 0.3336, 0.0014, 0.5348], ["Si", 0.1669, 0.1662, 0.5338], ["Si", 0.3344, 0.5007, 0.5337], ["Si", 0.5004, 0.833, 0.5348], ["Si", 0.4995, 0.3325, 0.535], ["Si", 0.6673, 0.667, 0.5343], ["Si", 0.8317, 0.999, 0.5348], ["Si", 0.6674, 0.1672, 0.5349], ["Si", 0.8327, 0.4998, 0.5335], ["Si", 0.0015, 0.834, 0.535], ["Si", 0.9989, 0.333, 0.5334], ["C", 0.1667, 0.5, 0.5209], ["C", 0.3333, 0.8333, 0.5209], ["C", 0.1667, 1.0, 0.5209], ["C", 0.3333, 0.3333, 0.5209], ["C", 0.5, 0.6667, 0.5209], ["C", 0.5, 0.1667, 0.5209], ["C", 0.6667, 0.5, 0.5209], ["C", 0.8333, 0.8333, 0.5209], ["C", 0.6667, 1.0, 0.5209], ["C", 0.8333, 0.3333, 0.5209], ["C", 0.0, 0.6667, 0.5209], ["C", 0.0, 0.1667, 0.5209], ["Si", 0.1667, 0.5, 0.4803], ["Si", 0.3333, 0.8333, 0.4803], ["Si", 0.1667, 1.0, 0.4803], ["Si", 0.3333, 0.3333, 0.4803], ["Si", 0.5, 0.6667, 0.4803], ["Si", 0.5, 0.1667, 0.4803], ["Si", 0.6667, 0.5, 0.4803], ["Si", 0.8333, 0.8333, 0.4803], ["Si", 0.6667, 1.0, 0.4803], ["Si", 0.8333, 0.3333, 0.4803], ["Si", 0.0, 0.6667, 0.4803], ["Si", 0.0, 0.1667, 0.4803], ["C", 0.1667, 0.6667, 0.4667], ["C", 0.3333, 0.0, 0.4667], ["C", 0.1667, 0.1667, 0.4667], ["C", 0.3333, 0.5, 0.4667], ["C", 0.5, 0.8333, 0.4667], ["C", 0.5, 0.3333, 0.4667], ["C", 0.6667, 0.6667, 0.4667], ["C", 0.8333, 0.0, 0.4667], ["C", 0.6667, 0.1667, 0.4667], ["C", 0.8333, 0.5, 0.4667], ["C", 0.0, 0.8333, 0.4667], ["C", 0.0, 0.3333, 0.4667], ["Si", 0.1667, 0.6667, 0.4262], ["Si", 0.3333, 0.0, 0.4262], ["Si", 0.1667, 0.1667, 0.4262], ["Si", 0.3333, 0.5, 0.4262], ["Si", 0.5, 0.8333, 0.4262], ["Si", 0.5, 0.3333, 0.4262], ["Si", 0.6667, 0.6667, 0.4262], ["Si", 0.8333, 0.0, 0.4262], ["Si", 0.6667, 0.1667, 0.4262], ["Si", 0.8333, 0.5, 0.4262], ["Si", 0.0, 0.8333, 0.4262], ["Si", 0.0, 0.3333, 0.4262], ["C", 1.0, 0.5, 0.4128], ["C", 0.1667, 0.8333, 0.4128], ["C", 0.0, 0.0, 0.4128], ["C", 0.1667, 0.3333, 0.4128], ["C", 0.3333, 0.6667, 0.4128], ["C", 0.3333, 0.1667, 0.4128], ["C", 0.5, 0.5, 0.4128], ["C", 0.6667, 0.8333, 0.4128], ["C", 0.5, 1.0, 0.4128], ["C", 0.6667, 0.3333, 0.4128], ["C", 0.8333, 0.6667, 0.4128], ["C", 0.8333, 0.1667, 0.4128], ["Si", 1.0, 0.5, 0.3721], ["Si", 0.1667, 0.8333, 0.3721], ["Si", 0.0, 0.0, 0.3721], ["Si", 0.1667, 0.3333, 0.3721], ["Si", 0.3333, 0.6667, 0.3721], ["Si", 0.3333, 0.1667, 0.3721], ["Si", 0.5, 0.5, 0.3721], ["Si", 0.6667, 0.8333, 0.3721], ["Si", 0.5, 1.0, 0.3721], ["Si", 0.6667, 0.3333, 0.3721], ["Si", 0.8333, 0.6667, 0.3721], ["Si", 0.8333, 0.1667, 0.3721], ["C", 0.1667, 0.6667, 0.3586], ["C", 0.3333, 0.0, 0.3586], ["C", 0.1667, 0.1667, 0.3586], ["C", 0.3333, 0.5, 0.3586], ["C", 0.5, 0.8333, 0.3586], ["C", 0.5, 0.3333, 0.3586], ["C", 0.6667, 0.6667, 0.3586], ["C", 0.8333, 0.0, 0.3586], ["C", 0.6667, 0.1667, 0.3586], ["C", 0.8333, 0.5, 0.3586], ["C", 0.0, 0.8333, 0.3586], ["C", 0.0, 0.3333, 0.3586], ["H", 0.1667, 0.6667, 0.3356], ["H", 0.3333, 0.0, 0.3356], ["H", 0.1667, 0.1667, 0.3356], ["H", 0.3333, 0.5, 0.3356], ["H", 0.5, 0.8333, 0.3356], ["H", 0.5, 0.3333, 0.3356], ["H", 0.6667, 0.6667, 0.3356], ["H", 0.8333, 0.0, 0.3356], ["H", 0.6667, 0.1667, 0.3356], ["H", 0.8333, 0.5, 0.3356], ["H", 0.0, 0.8333, 0.3356], ["H", 0.0, 0.3333, 0.3356], ["Si", 0.0027, 0.5032, 0.9998], ["Si", 0.168, 0.838, 0.0005], ["Si", 0.0009, 0.0046, 0.0007], ["Si", 0.1646, 0.3333, 0.0005], ["Si", 0.3333, 0.677, 0.9989], ["Si", 0.329, 0.1685, 0.0009], ["Si", 0.4954, 0.5053, 0.0006], ["Si", 0.6665, 0.8303, 0.9995], ["Si", 0.5, 0.0046, 0.002], ["Si", 0.6682, 0.3458, 0.999], ["Si", 0.8377, 0.67, 0.0022], ["Si", 0.8268, 0.1634, 0.9974], ["C", 0.1665, 0.6702, 0.0137], ["C", 0.3327, 0.0039, 0.0146], ["C", 0.1652, 0.1693, 0.0153], ["C", 0.3288, 0.5055, 0.0128], ["C", 0.5025, 0.8362, 0.0136], ["C", 0.498, 0.3372, 0.0126], ["C", 0.6668, 0.6665, 0.0142], ["C", 0.8307, 0.0003, 0.0124], ["C", 0.6673, 0.1744, 0.012], ["C", 0.8364, 0.5024, 0.0142], ["C", 0.0023, 0.8387, 0.0137], ["C", 0.9956, 0.3313, 0.012], ["Si", 0.1668, 0.6671, 0.0541], ["Si", 0.3329, 0.0006, 0.0546], ["Si", 0.1664, 0.167, 0.0548], ["Si", 0.3323, 0.5013, 0.0538], ["Si", 0.5003, 0.8332, 0.0541], ["Si", 0.4998, 0.334, 0.0538], ["Si", 0.6665, 0.6666, 0.0544], ["Si", 0.8326, 0.0003, 0.0536], ["Si", 0.6675, 0.1688, 0.0535], ["Si", 0.834, 0.4999, 0.0544], ["Si", 0.0009, 0.8345, 0.0543], ["Si", 0.9987, 0.3324, 0.0535], ["C", 0.1667, 0.5, 0.0675], ["C", 0.3333, 0.8333, 0.0675], ["C", 0.1667, 1.0, 0.0675], ["C", 0.3333, 0.3333, 0.0675], ["C", 0.5, 0.6667, 0.0675], ["C", 0.5, 0.1667, 0.0675], ["C", 0.6667, 0.5, 0.0675], ["C", 0.8333, 0.8333, 0.0675], ["C", 0.6667, 1.0, 0.0675], ["C", 0.8333, 0.3333, 0.0675], ["C", 0.0, 0.6667, 0.0675], ["C", 0.0, 0.1667, 0.0675], ["Si", 0.1667, 0.5, 0.1081], ["Si", 0.3333, 0.8333, 0.1081], ["Si", 0.1667, 1.0, 0.1081], ["Si", 0.3333, 0.3333, 0.1081], ["Si", 0.5, 0.6667, 0.1081], ["Si", 0.5, 0.1667, 0.1081], ["Si", 0.6667, 0.5, 0.1081], ["Si", 0.8333, 0.8333, 0.1081], ["Si", 0.6667, 1.0, 0.1081], ["Si", 0.8333, 0.3333, 0.1081], ["Si", 0.0, 0.6667, 0.1081], ["Si", 0.0, 0.1667, 0.1081], ["C", 0.1667, 0.6667, 0.1217], ["C", 0.3333, 0.0, 0.1217], ["C", 0.1667, 0.1667, 0.1217], ["C", 0.3333, 0.5, 0.1217], ["C", 0.5, 0.8333, 0.1217], ["C", 0.5, 0.3333, 0.1217], ["C", 0.6667, 0.6667, 0.1217], ["C", 0.8333, 0.0, 0.1217], ["C", 0.6667, 0.1667, 0.1217], ["C", 0.8333, 0.5, 0.1217], ["C", 0.0, 0.8333, 0.1217], ["C", 0.0, 0.3333, 0.1217], ["Si", 0.1667, 0.6667, 0.1622], ["Si", 0.3333, 0.0, 0.1622], ["Si", 0.1667, 0.1667, 0.1622], ["Si", 0.3333, 0.5, 0.1622], ["Si", 0.5, 0.8333, 0.1622], ["Si", 0.5, 0.3333, 0.1622], ["Si", 0.6667, 0.6667, 0.1622], ["Si", 0.8333, 0.0, 0.1622], ["Si", 0.6667, 0.1667, 0.1622], ["Si", 0.8333, 0.5, 0.1622], ["Si", 0.0, 0.8333, 0.1622], ["Si", 0.0, 0.3333, 0.1622], ["C", 1.0, 0.5, 0.1756], ["C", 0.1667, 0.8333, 0.1756], ["C", 0.0, 0.0, 0.1756], ["C", 0.1667, 0.3333, 0.1756], ["C", 0.3333, 0.6667, 0.1756], ["C", 0.3333, 0.1667, 0.1756], ["C", 0.5, 0.5, 0.1756], ["C", 0.6667, 0.8333, 0.1756], ["C", 0.5, 1.0, 0.1756], ["C", 0.6667, 0.3333, 0.1756], ["C", 0.8333, 0.6667, 0.1756], ["C", 0.8333, 0.1667, 0.1756], ["Si", 1.0, 0.5, 0.2162], ["Si", 0.1667, 0.8333, 0.2162], ["Si", 0.0, 0.0, 0.2162], ["Si", 0.1667, 0.3333, 0.2162], ["Si", 0.3333, 0.6667, 0.2162], ["Si", 0.3333, 0.1667, 0.2162], ["Si", 0.5, 0.5, 0.2162], ["Si", 0.6667, 0.8333, 0.2162], ["Si", 0.5, 1.0, 0.2162], ["Si", 0.6667, 0.3333, 0.2162], ["Si", 0.8333, 0.6667, 0.2162], ["Si", 0.8333, 0.1667, 0.2162], ["C", 0.1667, 0.6667, 0.2298], ["C", 0.3333, 0.0, 0.2298], ["C", 0.1667, 0.1667, 0.2298], ["C", 0.3333, 0.5, 0.2298], ["C", 0.5, 0.8333, 0.2298], ["C", 0.5, 0.3333, 0.2298], ["C", 0.6667, 0.6667, 0.2298], ["C", 0.8333, 0.0, 0.2298], ["C", 0.6667, 0.1667, 0.2298], ["C", 0.8333, 0.5, 0.2298], ["C", 0.0, 0.8333, 0.2298], ["C", 0.0, 0.3333, 0.2298], ["H", 0.1667, 0.6667, 0.2527], ["H", 0.3333, 0.0, 0.2527], ["H", 0.1667, 0.1667, 0.2527], ["H", 0.3333, 0.5, 0.2527], ["H", 0.5, 0.8333, 0.2527], ["H", 0.5, 0.3333, 0.2527], ["H", 0.6667, 0.6667, 0.2527], ["H", 0.8333, 0.0, 0.2527], ["H", 0.6667, 0.1667, 0.2527], ["H", 0.8333, 0.5, 0.2527], ["H", 0.0, 0.8333, 0.2527], ["H", 0.0, 0.3333, 0.2527], ["O", 0.2888, 0.91, 0.7171], ["Si", 0.577, 0.6403, 0.646], ["O", 0.6299, 0.1547, 0.9226], ["O", 0.1627, 0.3114, 0.9656], ["O", 0.0973, 0.7598, 0.7639], ["O", 0.9478, 0.1685, 0.8518], ["O", 0.8835, 0.8296, 0.7893], ["O", 0.7004, 0.363, 0.624], ["O", 0.8684, 0.1795, 0.6246], ["O", 0.348, 0.6644, 0.8765], ["O", 0.017, 0.3179, 0.7496], ["O", 0.2463, 0.1929, 0.8608], ["O", 0.7463, 0.2141, 0.7453], ["Si", 0.448, 0.6043, 0.8885], ["O", 0.3638, 0.9258, 0.9193], ["Si", 0.9591, 0.1845, 0.8168], ["O", 0.9389, 0.3146, 0.8039], ["O", 0.6495, 0.7899, 0.6258], ["Si", 0.4618, 0.3326, 0.7049], ["O", 0.5542, 0.9397, 0.7204], ["O", 0.6714, 0.5941, 0.9276], ["Si", 0.7857, 0.1673, 0.9284], ["O", 0.1038, 0.9749, 0.8261], ["O", 0.2997, 0.1699, 0.6257], ["Si", 0.0198, 0.1869, 0.6343], ["Si", 0.7547, 0.872, 0.7904], ["Si", 0.2437, 0.1817, 0.6585], ["O", 0.6241, 0.7493, 0.8101], ["O", 0.0502, 0.6019, 0.7143], ["O", 0.8516, 0.669, 0.9676], ["O", 0.6847, 0.8, 0.7055], ["Si", 0.805, 0.1274, 0.8701], ["Si", 0.5401, 0.3315, 0.8084], ["O", 0.2143, 0.8653, 0.6256], ["Ge", 0.6054, 0.2499, 0.7479], ["O", 0.1547, 0.5512, 0.7808], ["O", 0.6083, 0.3233, 0.7134], ["Si", 0.8839, 0.2322, 0.7272], ["O", 0.822, 0.7642, 0.8429], ["Si", 0.0056, 0.4915, 0.6876], ["O", 0.3042, 0.1668, 0.9661], ["Si", 0.6177, 0.1569, 0.8519], ["O", 0.151, 0.1649, 0.9184], ["Si", 0.3408, 0.8633, 0.9519], ["O", 0.6622, 0.0286, 0.8491], ["O", 0.9212, 0.3236, 0.6977], ["O", 0.1905, 0.8459, 0.9653], ["Si", 0.5835, 0.661, 0.9443], ["O", 0.4224, 0.2115, 0.912], ["Si", 0.2164, 0.7235, 0.7788], ["O", 0.1224, 0.2179, 0.811], ["Si", 0.1913, 0.6467, 0.8796], ["O", 0.4424, 0.6225, 0.6654], ["O", 0.6633, 0.8064, 0.9644], ["Si", 0.8497, 0.5055, 0.6356], ["O", 0.0165, 0.5095, 0.9649], ["O", 0.7679, 0.2613, 0.8702], ["O", 0.101, 0.5535, 0.8508], ["O", 0.5915, 0.3559, 0.7749], ["Ge", 0.2998, 0.2517, 0.8953], ["O", 0.8213, 0.6569, 0.7285], ["O", 0.133, 0.5926, 0.9118], ["O", 0.0019, 0.0325, 0.6224], ["Si", 0.3, 0.0375, 0.6973], ["Si", 0.3637, 0.9334, 0.6461], ["O", 0.4678, 0.0752, 0.7568], ["Si", 0.3054, 0.6399, 0.6565], ["O", 0.4765, 0.0871, 0.8723], ["O", 0.4868, 0.5259, 0.966], ["O", 0.4983, 0.9974, 0.6236], ["O", 0.9868, 0.5019, 0.6206], ["O", 0.8035, 0.1391, 0.9624], ["Si", 0.9551, 0.8229, 0.8198], ["O", 0.8016, 0.0695, 0.9027], ["O", 0.8916, 0.4755, 0.7648], ["Si", 0.6508, 0.6556, 0.8347], ["O", 0.3602, 0.4349, 0.8972], ["Si", 0.7626, 0.5368, 0.9451], ["O", 0.5108, 0.5085, 0.6228], ["O", 0.8683, 0.528, 0.9221], ["O", 0.4831, 0.9947, 0.9674], ["O", 0.6888, 0.8679, 0.7594], ["Si", 0.6934, 0.9211, 0.727], ["Ge", 0.9576, 0.6291, 0.7424], ["O", 0.8444, 0.0686, 0.72], ["O", 0.5087, 0.494, 0.7167], ["O", 0.1526, 0.5247, 0.6708], ["Si", 0.134, 0.7085, 0.8361], ["O", 0.307, 0.6408, 0.6218], ["Si", 0.9911, 0.4883, 0.9304], ["O", 0.3408, 0.1768, 0.7186], ["O", 0.9913, 0.6929, 0.8212], ["O", 0.3655, 0.2262, 0.8107], ["O", 0.0183, 0.0237, 0.9657], ["O", 0.3424, 0.8, 0.6657], ["Si", 0.4198, 0.9296, 0.7383], ["O", 0.1517, 0.3309, 0.619], ["O", 0.3381, 0.7141, 0.9637], ["O", 0.1726, 0.028, 0.6769], ["Si", 0.4731, 0.0923, 0.9072], ["O", 0.8346, 0.0363, 0.8024], ["O", 0.8879, 0.5129, 0.6689], ["Si", 0.9978, 0.4121, 0.7751], ["O", 0.68, 0.3857, 0.9642], ["O", 0.6833, 0.617, 0.6682], ["Ge", 0.6803, 0.6368, 0.7059], ["O", 0.6019, 0.4926, 0.8224], ["O", 0.3917, 0.3141, 0.6728], ["Si", 0.2112, 0.1516, 0.8273], ["O", 0.9298, 0.3221, 0.9226], ["O", 0.3603, 0.7937, 0.7596], ["O", 0.19, 0.7922, 0.8674], ["O", 0.6056, 0.241, 0.8246], ["O", 0.2571, 0.7837, 0.8114], ["O", 0.5093, 0.6964, 0.9181], ["O", 0.1053, 0.209, 0.6641], ["Si", 0.1606, 0.1665, 0.9526], ["O", 0.4116, 0.0595, 0.6705], ["O", 0.8455, 0.6471, 0.6227], ["O", 0.5655, 0.634, 0.8642]]}, "structure_after_r2scan": {"lattice_angstrom": [[9.228, 5.328, 0.0], [-9.228, 5.328, 0.0], [0.0, 0.0, 46.577]], "sites_fractional": [["Si", 0.0003, 0.4995, 0.5858], ["Si", 0.1764, 0.8383, 0.5903], ["Si", 0.9993, 0.001, 0.5877], ["Si", 0.1672, 0.3345, 0.5847], ["Si", 0.3292, 0.6604, 0.5874], ["Si", 0.3268, 0.1664, 0.5903], ["Si", 0.5023, 0.4987, 0.5878], ["Si", 0.6635, 0.8227, 0.5906], ["Si", 0.5011, 0.9985, 0.5887], ["Si", 0.6703, 0.3353, 0.5889], ["Si", 0.8373, 0.6636, 0.5878], ["Si", 0.8377, 0.1672, 0.5892], ["C", 0.1676, 0.6688, 0.5747], ["C", 0.3365, 0.0041, 0.5756], ["C", 0.166, 0.1654, 0.5736], ["C", 0.3364, 0.4994, 0.5738], ["C", 0.5, 0.8298, 0.5762], ["C", 0.4988, 0.3295, 0.5765], ["C", 0.6701, 0.6645, 0.5748], ["C", 0.8282, 0.9948, 0.576], ["C", 0.6692, 0.1663, 0.5767], ["C", 0.8331, 0.4984, 0.573], ["C", 0.0048, 0.8347, 0.5769], ["C", 0.999, 0.3327, 0.5732], ["Si", 0.1669, 0.6678, 0.5343], ["Si", 0.3336, 0.0011, 0.5349], ["Si", 0.167, 0.1661, 0.5338], ["Si", 0.3342, 0.5001, 0.5338], ["Si", 0.5004, 0.8326, 0.5349], ["Si", 0.4995, 0.332, 0.535], ["Si", 0.6675, 0.6666, 0.5344], ["Si", 0.8315, 0.9986, 0.5349], ["Si", 0.6675, 0.1668, 0.535], ["Si", 0.8327, 0.4995, 0.5336], ["Si", 0.0014, 0.8337, 0.535], ["Si", 0.9989, 0.3328, 0.5335], ["C", 0.1667, 0.5, 0.5209], ["C", 0.3333, 0.8333, 0.5209], ["C", 0.1667, 1.0, 0.5209], ["C", 0.3333, 0.3333, 0.5209], ["C", 0.5, 0.6667, 0.5209], ["C", 0.5, 0.1667, 0.5209], ["C", 0.6667, 0.5, 0.5209], ["C", 0.8333, 0.8333, 0.5209], ["C", 0.6667, 1.0, 0.5209], ["C", 0.8333, 0.3333, 0.5209], ["C", 0.0, 0.6667, 0.5209], ["C", 0.0, 0.1667, 0.5209], ["Si", 0.1667, 0.5, 0.4803], ["Si", 0.3333, 0.8333, 0.4803], ["Si", 0.1667, 1.0, 0.4803], ["Si", 0.3333, 0.3333, 0.4803], ["Si", 0.5, 0.6667, 0.4803], ["Si", 0.5, 0.1667, 0.4803], ["Si", 0.6667, 0.5, 0.4803], ["Si", 0.8333, 0.8333, 0.4803], ["Si", 0.6667, 1.0, 0.4803], ["Si", 0.8333, 0.3333, 0.4803], ["Si", 0.0, 0.6667, 0.4803], ["Si", 0.0, 0.1667, 0.4803], ["C", 0.1667, 0.6667, 0.4667], ["C", 0.3333, 0.0, 0.4667], ["C", 0.1667, 0.1667, 0.4667], ["C", 0.3333, 0.5, 0.4667], ["C", 0.5, 0.8333, 0.4667], ["C", 0.5, 0.3333, 0.4667], ["C", 0.6667, 0.6667, 0.4667], ["C", 0.8333, 0.0, 0.4667], ["C", 0.6667, 0.1667, 0.4667], ["C", 0.8333, 0.5, 0.4667], ["C", 0.0, 0.8333, 0.4667], ["C", 0.0, 0.3333, 0.4667], ["Si", 0.1667, 0.6667, 0.4262], ["Si", 0.3333, 0.0, 0.4262], ["Si", 0.1667, 0.1667, 0.4262], ["Si", 0.3333, 0.5, 0.4262], ["Si", 0.5, 0.8333, 0.4262], ["Si", 0.5, 0.3333, 0.4262], ["Si", 0.6667, 0.6667, 0.4262], ["Si", 0.8333, 0.0, 0.4262], ["Si", 0.6667, 0.1667, 0.4262], ["Si", 0.8333, 0.5, 0.4262], ["Si", 0.0, 0.8333, 0.4262], ["Si", 0.0, 0.3333, 0.4262], ["C", 1.0, 0.5, 0.4128], ["C", 0.1667, 0.8333, 0.4128], ["C", 0.0, 0.0, 0.4128], ["C", 0.1667, 0.3333, 0.4128], ["C", 0.3333, 0.6667, 0.4128], ["C", 0.3333, 0.1667, 0.4128], ["C", 0.5, 0.5, 0.4128], ["C", 0.6667, 0.8333, 0.4128], ["C", 0.5, 1.0, 0.4128], ["C", 0.6667, 0.3333, 0.4128], ["C", 0.8333, 0.6667, 0.4128], ["C", 0.8333, 0.1667, 0.4128], ["Si", 1.0, 0.5, 0.3721], ["Si", 0.1667, 0.8333, 0.3721], ["Si", 0.0, 0.0, 0.3721], ["Si", 0.1667, 0.3333, 0.3721], ["Si", 0.3333, 0.6667, 0.3721], ["Si", 0.3333, 0.1667, 0.3721], ["Si", 0.5, 0.5, 0.3721], ["Si", 0.6667, 0.8333, 0.3721], ["Si", 0.5, 1.0, 0.3721], ["Si", 0.6667, 0.3333, 0.3721], ["Si", 0.8333, 0.6667, 0.3721], ["Si", 0.8333, 0.1667, 0.3721], ["C", 0.1667, 0.6667, 0.3586], ["C", 0.3333, 0.0, 0.3586], ["C", 0.1667, 0.1667, 0.3586], ["C", 0.3333, 0.5, 0.3586], ["C", 0.5, 0.8333, 0.3586], ["C", 0.5, 0.3333, 0.3586], ["C", 0.6667, 0.6667, 0.3586], ["C", 0.8333, 0.0, 0.3586], ["C", 0.6667, 0.1667, 0.3586], ["C", 0.8333, 0.5, 0.3586], ["C", 0.0, 0.8333, 0.3586], ["C", 0.0, 0.3333, 0.3586], ["H", 0.1667, 0.6667, 0.3356], ["H", 0.3333, 0.0, 0.3356], ["H", 0.1667, 0.1667, 0.3356], ["H", 0.3333, 0.5, 0.3356], ["H", 0.5, 0.8333, 0.3356], ["H", 0.5, 0.3333, 0.3356], ["H", 0.6667, 0.6667, 0.3356], ["H", 0.8333, 0.0, 0.3356], ["H", 0.6667, 0.1667, 0.3356], ["H", 0.8333, 0.5, 0.3356], ["H", 0.0, 0.8333, 0.3356], ["H", 0.0, 0.3333, 0.3356], ["Si", 0.0021, 0.5013, 0.9997], ["Si", 0.1675, 0.8361, 0.0005], ["Si", 0.0001, 0.0024, 0.0008], ["Si", 0.164, 0.3315, 0.0003], ["Si", 0.3326, 0.6744, 0.9991], ["Si", 0.3289, 0.1672, 0.0009], ["Si", 0.4953, 0.5034, 0.0006], ["Si", 0.6656, 0.8285, 0.9993], ["Si", 0.499, 0.0027, 0.0018], ["Si", 0.6682, 0.3439, 0.9989], ["Si", 0.837, 0.6683, 0.002], ["Si", 0.8268, 0.1617, 0.9976], ["C", 0.1656, 0.6682, 0.0136], ["C", 0.3324, 0.0027, 0.0145], ["C", 0.1649, 0.1679, 0.0152], ["C", 0.3285, 0.5034, 0.0127], ["C", 0.5022, 0.835, 0.0135], ["C", 0.4979, 0.3358, 0.0125], ["C", 0.6667, 0.6653, 0.0141], ["C", 0.8301, 0.9984, 0.0123], ["C", 0.6667, 0.1726, 0.0118], ["C", 0.8362, 0.5011, 0.0141], ["C", 0.0016, 0.8368, 0.0136], ["C", 0.9955, 0.3302, 0.0119], ["Si", 0.1665, 0.6667, 0.054], ["Si", 0.3327, 0.0005, 0.0544], ["Si", 0.1663, 0.1668, 0.0547], ["Si", 0.332, 0.5009, 0.0537], ["Si", 0.5005, 0.833, 0.0539], ["Si", 0.4997, 0.3337, 0.0537], ["Si", 0.6665, 0.6664, 0.0542], ["Si", 0.8325, 0.9997, 0.0535], ["Si", 0.6672, 0.1684, 0.0534], ["Si", 0.8339, 0.4996, 0.0542], ["Si", 0.0008, 0.8342, 0.0542], ["Si", 0.9986, 0.3321, 0.0534], ["C", 0.1667, 0.5, 0.0675], ["C", 0.3333, 0.8333, 0.0675], ["C", 0.1667, 1.0, 0.0675], ["C", 0.3333, 0.3333, 0.0675], ["C", 0.5, 0.6667, 0.0675], ["C", 0.5, 0.1667, 0.0675], ["C", 0.6667, 0.5, 0.0675], ["C", 0.8333, 0.8333, 0.0675], ["C", 0.6667, 1.0, 0.0675], ["C", 0.8333, 0.3333, 0.0675], ["C", 0.0, 0.6667, 0.0675], ["C", 0.0, 0.1667, 0.0675], ["Si", 0.1667, 0.5, 0.1081], ["Si", 0.3333, 0.8333, 0.1081], ["Si", 0.1667, 1.0, 0.1081], ["Si", 0.3333, 0.3333, 0.1081], ["Si", 0.5, 0.6667, 0.1081], ["Si", 0.5, 0.1667, 0.1081], ["Si", 0.6667, 0.5, 0.1081], ["Si", 0.8333, 0.8333, 0.1081], ["Si", 0.6667, 1.0, 0.1081], ["Si", 0.8333, 0.3333, 0.1081], ["Si", 0.0, 0.6667, 0.1081], ["Si", 0.0, 0.1667, 0.1081], ["C", 0.1667, 0.6667, 0.1217], ["C", 0.3333, 0.0, 0.1217], ["C", 0.1667, 0.1667, 0.1217], ["C", 0.3333, 0.5, 0.1217], ["C", 0.5, 0.8333, 0.1217], ["C", 0.5, 0.3333, 0.1217], ["C", 0.6667, 0.6667, 0.1217], ["C", 0.8333, 0.0, 0.1217], ["C", 0.6667, 0.1667, 0.1217], ["C", 0.8333, 0.5, 0.1217], ["C", 0.0, 0.8333, 0.1217], ["C", 0.0, 0.3333, 0.1217], ["Si", 0.1667, 0.6667, 0.1622], ["Si", 0.3333, 0.0, 0.1622], ["Si", 0.1667, 0.1667, 0.1622], ["Si", 0.3333, 0.5, 0.1622], ["Si", 0.5, 0.8333, 0.1622], ["Si", 0.5, 0.3333, 0.1622], ["Si", 0.6667, 0.6667, 0.1622], ["Si", 0.8333, 0.0, 0.1622], ["Si", 0.6667, 0.1667, 0.1622], ["Si", 0.8333, 0.5, 0.1622], ["Si", 0.0, 0.8333, 0.1622], ["Si", 0.0, 0.3333, 0.1622], ["C", 1.0, 0.5, 0.1756], ["C", 0.1667, 0.8333, 0.1756], ["C", 0.0, 0.0, 0.1756], ["C", 0.1667, 0.3333, 0.1756], ["C", 0.3333, 0.6667, 0.1756], ["C", 0.3333, 0.1667, 0.1756], ["C", 0.5, 0.5, 0.1756], ["C", 0.6667, 0.8333, 0.1756], ["C", 0.5, 1.0, 0.1756], ["C", 0.6667, 0.3333, 0.1756], ["C", 0.8333, 0.6667, 0.1756], ["C", 0.8333, 0.1667, 0.1756], ["Si", 1.0, 0.5, 0.2162], ["Si", 0.1667, 0.8333, 0.2162], ["Si", 0.0, 0.0, 0.2162], ["Si", 0.1667, 0.3333, 0.2162], ["Si", 0.3333, 0.6667, 0.2162], ["Si", 0.3333, 0.1667, 0.2162], ["Si", 0.5, 0.5, 0.2162], ["Si", 0.6667, 0.8333, 0.2162], ["Si", 0.5, 1.0, 0.2162], ["Si", 0.6667, 0.3333, 0.2162], ["Si", 0.8333, 0.6667, 0.2162], ["Si", 0.8333, 0.1667, 0.2162], ["C", 0.1667, 0.6667, 0.2298], ["C", 0.3333, 0.0, 0.2298], ["C", 0.1667, 0.1667, 0.2298], ["C", 0.3333, 0.5, 0.2298], ["C", 0.5, 0.8333, 0.2298], ["C", 0.5, 0.3333, 0.2298], ["C", 0.6667, 0.6667, 0.2298], ["C", 0.8333, 0.0, 0.2298], ["C", 0.6667, 0.1667, 0.2298], ["C", 0.8333, 0.5, 0.2298], ["C", 0.0, 0.8333, 0.2298], ["C", 0.0, 0.3333, 0.2298], ["H", 0.1667, 0.6667, 0.2527], ["H", 0.3333, 0.0, 0.2527], ["H", 0.1667, 0.1667, 0.2527], ["H", 0.3333, 0.5, 0.2527], ["H", 0.5, 0.8333, 0.2527], ["H", 0.5, 0.3333, 0.2527], ["H", 0.6667, 0.6667, 0.2527], ["H", 0.8333, 0.0, 0.2527], ["H", 0.6667, 0.1667, 0.2527], ["H", 0.8333, 0.5, 0.2527], ["H", 0.0, 0.8333, 0.2527], ["H", 0.0, 0.3333, 0.2527], ["O", 0.2851, 0.8962, 0.7168], ["Si", 0.5764, 0.6349, 0.6459], ["O", 0.6288, 0.1437, 0.9223], ["O", 0.1612, 0.3076, 0.9653], ["O", 0.0954, 0.7419, 0.7638], ["O", 0.9474, 0.1544, 0.852], ["O", 0.8819, 0.8115, 0.7889], ["O", 0.6992, 0.36, 0.624], ["O", 0.8693, 0.1761, 0.6248], ["O", 0.3471, 0.6485, 0.8755], ["O", 0.0138, 0.3003, 0.7489], ["O", 0.2415, 0.1738, 0.861], ["O", 0.744, 0.1989, 0.7445], ["Si", 0.4484, 0.5913, 0.8882], ["O", 0.3625, 0.9134, 0.919], ["Si", 0.9579, 0.167, 0.817], ["O", 0.9373, 0.2955, 0.8034], ["O", 0.6498, 0.7855, 0.626], ["Si", 0.4595, 0.3184, 0.7052], ["O", 0.5514, 0.9235, 0.72], ["O", 0.6716, 0.5901, 0.9275], ["Si", 0.7857, 0.1598, 0.9286], ["O", 0.1027, 0.956, 0.8259], ["O", 0.2989, 0.1628, 0.6257], ["Si", 0.0199, 0.1819, 0.6344], ["Si", 0.7536, 0.8545, 0.7904], ["Si", 0.2418, 0.1718, 0.6584], ["O", 0.6232, 0.7292, 0.8097], ["O", 0.0486, 0.5855, 0.7144], ["O", 0.8515, 0.6666, 0.9674], ["O", 0.6849, 0.7855, 0.7059], ["Si", 0.8055, 0.1147, 0.8705], ["Si", 0.5382, 0.3123, 0.8085], ["O", 0.2128, 0.8601, 0.6254], ["Ge", 0.602, 0.2322, 0.7477], ["O", 0.1531, 0.5323, 0.78], ["O", 0.6045, 0.3061, 0.7133], ["Si", 0.8815, 0.2177, 0.7262], ["O", 0.8218, 0.7449, 0.8425], ["Si", 0.0031, 0.479, 0.687], ["O", 0.3036, 0.1643, 0.9659], ["Si", 0.6173, 0.1406, 0.8519], ["O", 0.1498, 0.1583, 0.9184], ["Si", 0.3389, 0.8567, 0.952], ["O", 0.6622, 0.0125, 0.85], ["O", 0.9196, 0.3105, 0.6969], ["O", 0.1899, 0.8423, 0.9653], ["Si", 0.5828, 0.6561, 0.9442], ["O", 0.4192, 0.1969, 0.9117], ["Si", 0.2145, 0.7046, 0.7782], ["O", 0.1206, 0.1989, 0.8111], ["Si", 0.191, 0.6315, 0.8792], ["O", 0.4414, 0.6167, 0.6654], ["O", 0.6608, 0.8025, 0.9641], ["Si", 0.8484, 0.5014, 0.6356], ["O", 0.0159, 0.5054, 0.9647], ["O", 0.7676, 0.2481, 0.8698], ["O", 0.0989, 0.5356, 0.8507], ["O", 0.5885, 0.3369, 0.775], ["Ge", 0.2973, 0.2377, 0.8952], ["O", 0.8212, 0.6418, 0.7282], ["O", 0.1332, 0.5814, 0.9115], ["O", 0.0016, 0.0284, 0.6223], ["Si", 0.2963, 0.0253, 0.6974], ["Si", 0.3611, 0.9259, 0.6459], ["O", 0.4654, 0.0575, 0.7566], ["Si", 0.3036, 0.6322, 0.6561], ["O", 0.476, 0.0736, 0.8722], ["O", 0.4863, 0.5223, 0.966], ["O", 0.4966, 0.9923, 0.6238], ["O", 0.9856, 0.4987, 0.6206], ["O", 0.8035, 0.135, 0.9626], ["Si", 0.9543, 0.8043, 0.8193], ["O", 0.804, 0.0612, 0.9034], ["O", 0.8897, 0.458, 0.7648], ["Si", 0.6503, 0.6369, 0.8346], ["O", 0.3614, 0.4217, 0.8965], ["Si", 0.7642, 0.5342, 0.945], ["O", 0.5089, 0.5039, 0.6227], ["O", 0.8703, 0.5255, 0.9218], ["O", 0.48, 0.9902, 0.9672], ["O", 0.6887, 0.856, 0.7596], ["Si", 0.6917, 0.907, 0.7269], ["Ge", 0.9552, 0.6117, 0.7424], ["O", 0.8417, 0.054, 0.7192], ["O", 0.5092, 0.4802, 0.7172], ["O", 0.1505, 0.5146, 0.6701], ["Si", 0.1327, 0.6899, 0.8356], ["O", 0.3065, 0.6353, 0.6216], ["Si", 0.9902, 0.4822, 0.9304], ["O", 0.3376, 0.1635, 0.7191], ["O", 0.9906, 0.6745, 0.8205], ["O", 0.3639, 0.2071, 0.8111], ["O", 0.0177, 0.0202, 0.9657], ["O", 0.3378, 0.7913, 0.6654], ["Si", 0.4162, 0.9129, 0.7377], ["O", 0.1515, 0.3259, 0.6193], ["O", 0.337, 0.7089, 0.9638], ["O", 0.1699, 0.0176, 0.6769], ["Si", 0.4716, 0.0793, 0.907], ["O", 0.8335, 0.0171, 0.8032], ["O", 0.8853, 0.5034, 0.669], ["Si", 0.9955, 0.3934, 0.7747], ["O", 0.6816, 0.3833, 0.964], ["O", 0.6804, 0.6067, 0.6679], ["Ge", 0.6795, 0.6224, 0.7057], ["O", 0.6001, 0.4727, 0.8229], ["O", 0.3897, 0.3021, 0.6733], ["Si", 0.2092, 0.1327, 0.8275], ["O", 0.927, 0.3159, 0.9222], ["O", 0.3573, 0.776, 0.7587], ["O", 0.1897, 0.7761, 0.8665], ["O", 0.6044, 0.2213, 0.8241], ["O", 0.2562, 0.7629, 0.8109], ["O", 0.5062, 0.6856, 0.9176], ["O", 0.1049, 0.2012, 0.6642], ["Si", 0.1595, 0.1627, 0.9528], ["O", 0.4092, 0.0499, 0.6708], ["O", 0.8462, 0.6442, 0.6229], ["O", 0.5673, 0.6205, 0.8642]]}, "definitions": "The barrier for holes is the channel's valence edge less the insulator's, and that for electrons is the insulator's conduction edge less the channel's. By our own rule, the glass's valence edge passes over one filled level for every 20 anions, which in oxides usually puts it 0.2 to 0.7 eV under the highest, and with nitrogen can put it further. Its conduction edge passes over up to as many empty levels that are spread over fewer than ten atoms.", "run_times": ["r²SCAN and HSE06 on the channel's crystal (8 atoms): 8 s on 16 vCPUs (Intel Xeon).", "melt, quench and vibrations of the glass with PET-MAD, 6 runs (117 atoms): 914 to 1,904 s each on 4 vCPUs (AMD EPYC, Intel Xeon).", "r²SCAN relaxation of the glass in the DFT code, 6 runs (117 atoms): 102 to 720 s each on 16 vCPUs (AMD EPYC, Intel Xeon).", "levels of the glass in the DFT code, once with HSE06 and twice with dielectric-dependent PBE0, 6 runs (117 atoms): 226 to 558 s each on 16 vCPUs (AMD EPYC, Intel Xeon).", "melt and quench of the insulator on the channel with PET-MAD, 10 runs (288 atoms): 1,011 to 1,777 s each on 16 vCPUs (AMD EPYC).", "r²SCAN relaxation of the stack in the DFT code, 10 runs (384 atoms): 192 to 573 s each on 16 vCPUs (Intel Xeon)."]}